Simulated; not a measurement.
{"formula": "V(PO4)Cl", "space_group": "C2/c", "property": "Bader charges", "method": {"name": "r²SCAN+U (U = 1 eV on V), with Bader's analysis of the density", "program": "our DFT code", "known_error": "In our tests on over 100 crystals, our DFT code's and VASP's mean charges of an element differed by 0.01 e in the median, and by about 0.3 e at most, in perchlorates, where our DFT code's match a calculation with all the electrons."}, "notes": ["Sites are numbered by element in the order of the structure's list, and are given only where an element's atoms differ by 0.05 e or more.", "A Bader charge is not an oxidation state: in a salt it's usually smaller, and in an alloy it also counts how the atoms share the space.", "Our own script averages the atoms' charges, and gives any maximum of the density on a bond between two like atoms of a non-metal or metalloid to those atoms.", "The remaining notes are on the crystal's structure and ground state.", "r²SCAN+U can choose the wrong magnetic order, or give one to a crystal that really has none.", "A U can give moments to a compound with one d electron that really has none, as it does the metal SrVO₃, and VO₂, whose ions really pair."], "structure": {"cell": {"a": 7.331, "b": 7.47, "c": 7.607, "beta": 112.71}, "sites": [["V", "4c", 0.25, 0.25, 0], ["P", "4e", 0, 0.0864, 0.25], ["O", "8f", 0.0614, 0.2008, 0.1183], ["O", "8f", 0.1719, 0.0412, 0.8672], ["Cl", "4e", 0, 0.5924, 0.25]], "relaxed_in": "r²SCAN+U (U = 1 eV on V)", "starting_structure": "a calculated one, made by putting other elements into a structure from the Materials Project or the Crystallography Open Database and relaxing it with the learned potential PET-OMat"}, "values": {"mean_charges_e": {"V": 2.24, "P": 3.9, "O": -1.41, "Cl": -0.51}, "charges_of_unlike_sites_e": {"O1": -1.45, "O2": -1.36}, "mean_basin_volumes_Å3": {"V": 7.3, "P": 2.8, "O": 15.1, "Cl": 24.9}}, "ground_state": {"method": "r²SCAN+U", "program": "our DFT code", "energy_above_hull_meV_per_atom": 33, "magnetic_order": "antiferromagnetic"}, "run_times": {"this_property": ["Our DFT code, r²SCAN+U single point with Bader charges (28 atoms, 120 k-points, spin-polarised): 63 s on 16 vCPUs (Intel Xeon)."]}}